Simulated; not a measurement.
{"formula": "Co3S4", "space_group": "Fd-3m", "property": "Bader charges", "method": {"name": "r²SCAN, with Bader's analysis of the density", "program": "our DFT code", "known_error": "In our tests on over 100 crystals, our DFT code's and VASP's mean charges of an element differed by 0.01 e in the median, and by about 0.3 e at most, in perchlorates, where our DFT code's match a calculation with all the electrons."}, "notes": ["A Bader charge is not an oxidation state: in a salt it's usually smaller, and in an alloy it also counts how the atoms share the space.", "Our own script averages the atoms' charges, and gives any maximum of the density on a bond between two like atoms of a non-metal or metalloid to those atoms.", "The remaining notes are on the crystal's structure and ground state.", "r²SCAN's large moments can open a gap in a chalcogenide or pnictide of Fe, Co or Ni that is really a metal, as FeSe is, though a real gap may also be over twice as wide.", "r²SCAN can choose the wrong magnetic order, or give one to a crystal that really has none."], "structure": {"origin_choice": 2, "cell": {"a": 9.446}, "sites": [["Co", "8a", 0.125, 0.125, 0.125], ["Co", "16d", 0.5, 0.5, 0.5], ["S", "32e", 0.2618, 0.2618, 0.2618]], "relaxed_in": "r²SCAN", "starting_structure": "a measured one from the Crystallography Open Database"}, "values": {"mean_charges_e": {"Co": 0.82, "S": -0.61}, "mean_basin_volumes_Å3": {"Co": 10.2, "S": 18.7}}, "ground_state": {"method": "r²SCAN", "program": "our DFT code", "energy_above_hull_meV_per_atom": 0, "magnetic_order": "antiferromagnetic"}, "run_times": {"this_property": ["Our DFT code, r²SCAN single point with Bader charges (14 atoms, 6×6×6 k-mesh, spin-polarised): 75 s on 4 vCPUs (AMD EPYC)."]}}